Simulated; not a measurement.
{"formula": "Tl2Ge2S5", "space_group": "C2/c", "property": "orbital make-up of the electronic states", "method": {"name": "r²SCAN+rVV10, with Löwdin's projections of the states", "program": "our DFT code", "known_error": "In our tests on 61 crystals, our DFT code and VASP agreed within 0.05 eV on a centre and 1 point on a share nine times in ten, but another choice of orbitals often changes a share by 10 to 60% of itself, and typically moves a centre by 0.1 eV, or by 0.3 for an early metal's d and 0.7 for a metal's p."}, "notes": ["Our DFT code projects the states on free atoms' orbitals, made orthogonal by Löwdin's method, and our own script averages over energy, so counts and shares are approximate.", "A shell's centre is the mean energy of the middle 80% of its filled states, over all its element's atoms, and its marks are the means around their 10% and 90% points. Its count includes its share of the bonds, so a formally empty shell has one too.", "Energies are from the valence-band top, and states are counted down to −17 eV. A shell may have gaps between its marks, so its centre is a mean and needn't be a level. Weight in a distant band can pull a mark far out, and the centre too.", "The shares of the highest filled and the lowest empty state are means over any states that are degenerate with them. Those within 0.3 eV can differ, since a flatter band nearby can outweigh that state.", "The rest of the states lies in shells that aren't named, such as most elements' outer s, or in no orbital, as between the atoms.", "These states are calculated without spin–orbit coupling, which would split Tl 6p.", "The remaining notes are on the crystal's structure and ground state.", "The gap in r²SCAN+rVV10 is typically 20 to 30% too narrow, by our tests."], "caution": "The crystal's structure or ground state is in some doubt; see the notes after the results.", "structure": {"cell": {"a": 14.975, "b": 14.955, "c": 8.754, "beta": 107.13}, "sites": [["Tl", "8f", 0.1375, 0.0637, 0.1087], ["Tl", "8f", 0.1705, 0.3697, 0.394], ["Ge", "8f", 0.0678, 0.2027, 0.6125], ["Ge", "8f", 0.1076, 0.3736, 0.9104], ["S", "4e", 0, 0.5368, 0.25], ["S", "4e", 0, 0.8894, 0.25], ["S", "8f", 0.0438, 0.2849, 0.0554], ["S", "8f", 0.1205, 0.1221, 0.4572], ["S", "8f", 0.18, 0.2873, 0.7714], ["S", "8f", 0.2139, 0.4535, 0.0718]], "relaxed_in": "r²SCAN+rVV10", "starting_structure": "a measured one from the Crystallography Open Database"}, "values": {"filled_shells": {"Tl 6s": {"electrons_per_atom": 1.9, "centre_eV": -3.77, "lower_mark_eV": -5.5, "upper_mark_eV": -0.5}, "Tl 6p": {"electrons_per_atom": 0.9, "centre_eV": null, "lower_mark_eV": null, "upper_mark_eV": -0.7}, "Ge 4s": {"electrons_per_atom": 1.2, "centre_eV": -10.28, "lower_mark_eV": -14.7, "upper_mark_eV": -6.1}, "Ge 4p": {"electrons_per_atom": 2.2, "centre_eV": null, "lower_mark_eV": null, "upper_mark_eV": -2.6}, "S 3p": {"electrons_per_atom": 4.5, "centre_eV": -2.47, "lower_mark_eV": -6.0, "upper_mark_eV": -0.7}}, "shares_within_0.3_eV_of_the_valence_band_top_percent": {"S 3p": 70, "Tl 6s": 22, "Tl 6p": 4, "Ge 4p": 1, "the rest": 2}, "shares_within_0.3_eV_of_the_conduction_band_bottom_percent": {"S 3p": 35, "Ge 4s": 25, "Tl 6p": 24, "Ge 4p": 5, "Tl 6s": 1, "the rest": 11}, "shares_of_the_highest_filled_state_percent": {"S 3p": 71, "Tl 6s": 24, "Tl 6p": 3, "the rest": 2}, "shares_of_the_lowest_empty_state_percent": {"S 3p": 33, "Tl 6p": 31, "Ge 4s": 22, "Ge 4p": 3, "the rest": 11}}, "ground_state": {"method": "r²SCAN+rVV10", "program": "our DFT code", "energy_above_hull_meV_per_atom": 0, "magnetic_order": "none"}, "notes_on_the_results": {"notes": ["Part of Tl 6p lies far down, among the s bands, which pull its lower mark down to −13.1 eV, and can pull its centre too, which comes out at −3.95 eV, so neither is given as a value.", "Part of Ge 4p lies far down, among the s bands, which pull its lower mark down to −13.2 eV, and can pull its centre too, which comes out at −6.44 eV, so neither is given as a value.", "The remaining notes are on the crystal's structure and ground state.", "Learned potentials relaxed some other structures of this formula and put them higher, and DFT didn't calculate them, so one may still be lower."]}, "run_times": {"this_property": ["Our DFT code, r²SCAN+rVV10 single point with density of states (36 atoms, 3×3×3 k-mesh, 252-point k-mesh for the density of states): 3.1 min on 16 vCPUs (AMD EPYC)."]}}